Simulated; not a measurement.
{"formula": "La2RuAuN", "space_group": "P4/mmm", "property": "Bader charges", "method": {"name": "r²SCAN, with Bader's analysis of the density", "program": "our DFT code", "known_error": "In our tests on over 100 crystals, our DFT code's and VASP's mean charges of an element differed by 0.01 e in the median, and by about 0.3 e at most, in perchlorates, where our DFT code's match a calculation with all the electrons."}, "notes": ["A Bader charge is not an oxidation state: in a salt it's usually smaller, and in an alloy it also counts how the atoms share the space.", "Our own script averages the atoms' charges, and gives any maximum of the density on a bond between two like atoms of a non-metal or metalloid to those atoms.", "Electrons between the atoms, as in an electride, count as an atom's unless the density has a maximum there.", "The values leave out spin–orbit coupling."], "structure": {"cell": {"a": 5.275, "c": 3.838}, "sites": [["La", "2e", 0, 0.5, 0.5], ["Ru", "1a", 0, 0, 0], ["Au", "1c", 0.5, 0.5, 0], ["N", "1b", 0, 0, 0.5]], "relaxed_in": "r²SCAN", "starting_structure": "a calculated one from the Alexandria database"}, "values": {"mean_charges_e": {"La": 1.57, "Ru": -0.3, "Au": -1.36, "N": -1.48}, "mean_basin_volumes_Å3": {"La": 21.3, "Ru": 22.4, "Au": 30.2, "N": 11.4}}, "ground_state": {"method": "r²SCAN", "program": "our DFT code", "energy_above_hull_meV_per_atom": 70, "magnetic_order": "none"}, "run_times": {"this_property": ["Our DFT code, r²SCAN single point with Bader charges (5 atoms, 784 k-points): 30 s on 4 vCPUs (Intel Xeon)."]}}